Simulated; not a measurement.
{"material": "amorphous As₃₄In₆Se₆₀", "nominal_atomic_percent": {"As": 34.0, "In": 6.0, "Se": 60.0}, "how_its_cells_were_made": "A learned potential (a NEP) cooled 6 melts of about 100 atoms (starting temperature 1200 K) at 0.7 K/ps, under 0.3 GPa, and another, PET-MAD, annealed them. VASP, in r²SCAN+rVV10 without spin, then relaxed each glass's atoms and volume at 0 K. The melts were cooled under a load, which was chosen to bring six trial glasses near their measured densities. So fast a quench leaves more disorder than a real glass has, and the composition may really crystallise or unmix.", "cell": "Number 4 of 6. One cell's values scatter about the glass's.", "atoms_in_the_cell": {"As": 34, "In": 6, "Se": 60}, "structure": {"method": "A learned potential's quench, last relaxed in r²SCAN+rVV10 by our DFT code.", "cubic_cell_side_angstrom": 14.225, "positions_angstrom": {"As": [[0.18, 9.83, 12.43], [10.03, 1.23, 12.23], [4.96, 8.22, 12.26], [12.58, 13.9, 10.77], [3.72, 2.57, 6.96], [8.34, 3.79, 7.83], [0.16, 5.31, 10.9], [4.79, 6.6, 4.13], [10.85, 10.47, 11.61], [2.62, 7.82, 9.48], [0.58, 10.36, 8.21], [3.59, 13.4, 3.58], [6.63, 3.45, 13.89], [1.55, 9.26, 6.09], [10.37, 6.57, 4.65], [6.49, 0.78, 7.99], [0.55, 3.48, 0.14], [0.16, 2.39, 6.57], [6.88, 5.86, 1.54], [6.29, 9.36, 9.0], [11.3, 2.7, 8.03], [2.5, 2.7, 11.48], [11.17, 10.69, 3.67], [7.67, 13.96, 4.85], [5.24, 1.29, 11.23], [6.43, 4.76, 6.45], [9.64, 9.85, 8.24], [8.71, 12.72, 0.85], [14.08, 11.7, 3.84], [3.07, 0.97, 0.36], [2.82, 11.21, 14.11], [7.3, 10.61, 3.01], [8.56, 4.34, 2.54], [7.45, 10.18, 12.38]], "In": [[13.16, 4.76, 3.09], [3.02, 13.65, 8.92], [1.61, 2.3, 3.46], [9.01, 5.12, 11.3], [11.68, 5.13, 13.45], [11.73, 14.16, 4.84]], "Se": [[12.22, 3.37, 1.08], [0.27, 7.44, 9.64], [6.54, 12.66, 1.98], [9.52, 0.56, 3.63], [6.29, 8.89, 14.18], [8.81, 2.95, 0.55], [3.67, 8.5, 3.04], [0.22, 2.33, 11.88], [6.15, 3.0, 5.02], [10.05, 6.28, 2.23], [2.54, 5.07, 10.93], [14.05, 6.22, 13.13], [5.18, 10.53, 11.51], [4.16, 1.4, 2.51], [5.06, 13.17, 7.38], [12.26, 0.59, 7.36], [12.73, 13.23, 2.59], [10.27, 0.11, 10.12], [0.79, 12.72, 7.93], [6.09, 1.1, 13.49], [3.13, 11.05, 5.76], [3.68, 13.67, 11.46], [12.18, 9.75, 13.47], [3.19, 3.29, 13.89], [9.69, 6.71, 13.17], [13.17, 2.43, 4.39], [2.9, 7.57, 7.06], [7.92, 8.38, 7.39], [7.07, 7.19, 3.58], [0.97, 12.1, 12.83], [8.53, 14.15, 7.1], [4.77, 4.99, 2.36], [11.08, 3.39, 11.46], [1.67, 9.09, 0.02], [2.51, 10.21, 9.59], [12.63, 11.52, 10.32], [13.26, 4.1, 7.78], [9.91, 8.92, 4.84], [11.9, 14.22, 13.09], [2.05, 12.48, 1.88], [12.36, 11.57, 5.73], [13.18, 9.67, 2.82], [4.81, 9.91, 4.53], [1.82, 0.06, 4.88], [0.72, 1.19, 1.09], [7.94, 11.08, 9.52], [6.61, 7.52, 10.54], [1.42, 4.75, 2.31], [10.66, 8.56, 10.06], [2.17, 1.95, 8.73], [9.17, 10.4, 1.36], [6.62, 4.19, 11.62], [7.15, 0.2, 10.24], [9.92, 3.32, 6.1], [8.18, 11.58, 5.07], [12.74, 6.6, 4.77], [7.94, 12.52, 12.82], [4.73, 4.43, 8.14], [2.08, 3.89, 5.72], [9.41, 5.68, 8.76]]}}, "density": {"method": "The volume that VASP's r²SCAN+rVV10 gave after the learned potential's quench.", "known_error": "It was about 4% under the measured density in 32 chalcogenide glasses and films.", "g_per_cm3": 4.6}, "thermal_conductivity": {"method": "Calculated by the harmonic theory of Allen and Feldman, in r²SCAN+rVV10 without spin, by our plane-wave PAW DFT code. That relaxed the cell's atoms again at its volume, to 0.003 eV/Å, and found its force constants by perturbation theory, at 300 eV and Γ. They were interpolated to 4×4×4 wavevectors. The long-ranged forces of the Born charges are left out in this cell, where the filled and empty levels at that k-point, which may be a defect's, lie within 0.5 eV, and the levels there are smeared by 0.05 eV. A mode's diffusivity sums its couplings to the others by the heat flux, and we gave that sum's delta function a Gaussian's standard deviation of 0.39 meV, which is four spacings of the lower half of the modes. The modes have Bose–Einstein statistics, and the structure is frozen at every temperature. Anharmonicity, the long free paths of sound waves, any electrons' heat and a film's interfaces are left out.", "known_error": "It usually reads low, and it failed its check on changes. For about 35 chalcogenide glasses and films at room temperature, it gave a median of about 0.75 of the measured value, and 0.6 to 1.15 for eight in ten. Most bulk selenides read about 0.7, as did Ge₂Sb₂Te₅, the best-measured film, while one laboratory's films and two Te-rich glasses mostly read high. It followed the changes among bulk Ge–Ga–Se glasses, but among like tellurides it did worse than assuming none. Other temperatures are unchecked, and many such glasses soften or crystallise below 600 K.", "at_300_k_w_per_m_k": 0.145, "along_x_y_and_z_at_300_k_w_per_m_k": [0.14, 0.139, 0.155], "by_temperature_w_per_m_k": {"100 K": 0.13, "150 K": 0.138, "200 K": 0.142, "250 K": 0.144, "300 K": 0.145, "400 K": 0.146, "500 K": 0.146, "600 K": 0.147}}, "run_times": ["r²SCAN+rVV10 relaxation, perturbation theory and Allen–Feldman sums in our DFT code (100 atoms): 969 s on 16 vCPUs (AMD EPYC)."]}